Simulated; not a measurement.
{"formula": "Rb2LaNpS4", "space_group": "P2/m", "property": "Mössbauer parameters", "of": {"nucleus": "237Np"}, "method": {"name": "r²SCAN+rVV10", "program": "dft", "known_error": "In our tests its isomer shifts missed 6 measured ones by 6 mm/s on average, of a range of 92."}, "notes": ["The parameters are for atoms at rest. They are calculated with harder PAW data than usual. Velocities are for the γ ray of 59.54 keV. The coupling is eQVzz, for the ground level's tabulated quadrupole moment Q of +3886 mb (Stone, IAEA, INDC(NDS)-0833, 2021).", "The isomer shift is against NpAl₂, from the density at the nucleus by a straight line that is fitted to the measured shifts of 6 sites. So few sites, of which only one is in a metal, make the known error itself unsure. The one of Np(VI) was missed by 16 mm/s when it was left out of the fit. We haven't compared this nucleus's calculated couplings with measured ones.", "Spin–orbit coupling is left out, which can move the gradients at and beside Np. In our tests it moved some heavy elements' by next to nothing, and Bi's in Bi₂Se₃ by over half.", "The gradients are those of the magnetic state, whose order, uneven filling of the orbitals or slight distortion can give a site a gradient or an asymmetry that the structure's symmetry forbids.", "The remaining notes are on the crystal's structure and ground state.", "A partly filled 5f shell has several states in r²SCAN, and a calculation can end in one that is up to 0.1 eV per atom above the lowest, with another gap and another ranking of the magnetic orders.", "The ground state's moments on neptunium are the spins alone, without the orbital moments that spin–orbit coupling brings. The real moments on neptunium, and their order, may be quite different, or they may vanish.", "r²SCAN puts the filled 5f levels of neptunium too high and the empty ones too low, so the real gap may be much wider than r²SCAN's.", "The ground state's two gaps alone don't show whether spin–orbit coupling has inverted the bands.", "With spin–orbit coupling a gap in r²SCAN+rVV10 is usually too narrow, unless the bands are inverted, so it needn't be nearer the real one than the gap without.", "r²SCAN+rVV10 can choose the wrong magnetic order, or give one to a crystal that really has none."], "caution": "The crystal's structure or ground state is in some doubt; see the notes after the results.", "structure": {"cell": {"a": 7.335, "b": 4.231, "c": 7.995, "beta": 107.72}, "sites": [["Rb", "1a", 0, 0, 0], ["Rb", "1e", 0.5, 0.5, 0], ["La", "1f", 0, 0.5, 0.5], ["Np", "1g", 0.5, 0, 0.5], ["S", "2m", 0.2392, 0, 0.7006], ["S", "2n", 0.2724, 0.5, 0.3015]], "relaxed_in": "r²SCAN+rVV10", "starting_structure": "a calculated one from the Alexandria database"}, "values": {"sites": {"Np": {"isomer_shift_mm_per_s": 23, "quadrupole_coupling_mm_per_s": null}}}, "ground_state": {"method": "r²SCAN+rVV10", "program": "dft", "energy_above_hull_meV_per_atom": 1, "magnetic_order": "antiferromagnetic", "kind_of_order_is_decided_in_this_method": false}, "notes_on_the_results": {"notes": ["At Np the calculation gives a quadrupole coupling eQVzz of +20.39 mm/s, from Vzz = +10.4 at 60° to its shortest bond (to S) and η = 0.65, with Vzz in 10²¹ V/m².", "No quadrupole coupling is given as a value, since the f shell may be partly filled, and this calculation can't be relied on for which of its orbitals are filled.", "No hyperfine field is given, since at Np it usually comes mostly from the 5f electrons' orbital moment, which needs spin–orbit coupling.", "The remaining notes are on the crystal's structure and ground state.", "The magnetic order is undecided, since the lowest states are too close to rank with confidence.", "The gap depends on the order: in r²SCAN+rVV10 and on the same k-points, another state, with a net moment of 4.0 μB per formula unit, has a gap that is 0.11 eV narrower."]}, "run_times": {"this_property": ["r²SCAN+rVV10 single point with electric field gradients (16 atoms, 84 k-points, spin-polarised, 800 eV cutoff): 6.7 min on 16 vCPUs (Intel Xeon)."]}}